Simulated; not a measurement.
{"formula": "C7H17CoF3N5O6S", "space_group": "P2_1", "property": "electric field gradients and quadrupole couplings", "method": {"name": "r²SCAN+rVV10", "program": "dft", "known_error": "In our tests on 74 crystals, 83 quadrupole couplings of various elements lay typically 10% from the measured ones, and within 25% four times in five, though small ones can be far off."}, "notes": ["The gradients are for atoms at rest. Vzz is the tensor's principal value of largest size. A coupling is the size of eQVzz/h, for the isotope's tabulated quadrupole moment Q (Stone, IAEA, INDC(NDS)-0833, 2021). A site's number counts its element's sites in the structure's order.", "Our tests had no ²H, and no ¹⁴N in a molecule. Where water or a CH₃, NH₃ or NH₄ group turns, a measured coupling is an average, and can be far smaller.", "The remaining notes are on the crystal's structure and ground state.", "In a crystal of molecules, the gap in r²SCAN+rVV10 was typically 35 to 45% narrower than by G₀W₀ in our tests."], "values": {"sites": {"Co": {"Vzz_1e21_V_per_m2": 3.25, "asymmetry": 0.66, "Vzz_axis": "along its bonds to N and O", "isotope": "59Co", "quadrupole_coupling_size_MHz": 33.0, "highest_NQR_line_MHz": 6.75}, "C1": {"Vzz_1e21_V_per_m2": 3.28, "asymmetry": 0.27}, "C2": {"Vzz_1e21_V_per_m2": 3.08, "asymmetry": 0.25}, "C3": {"Vzz_1e21_V_per_m2": 3.04, "asymmetry": 0.22}, "C4": {"Vzz_1e21_V_per_m2": 2.89, "asymmetry": 0.17}, "C5": {"Vzz_1e21_V_per_m2": 3.75, "asymmetry": 0.5}, "C6": {"Vzz_1e21_V_per_m2": -4.12, "asymmetry": 0.05}, "C7": {"Vzz_1e21_V_per_m2": 3.03, "asymmetry": 0.31}, "O1": {"Vzz_1e21_V_per_m2": 9.67, "asymmetry": 0.54, "isotope": "17O", "quadrupole_coupling_size_MHz": 5.98, "highest_NQR_line_MHz": 1.71}, "O2": {"Vzz_1e21_V_per_m2": 11.6, "asymmetry": 0.29, "isotope": "17O", "quadrupole_coupling_size_MHz": 7.21, "highest_NQR_line_MHz": 2.13}, "O3": {"Vzz_1e21_V_per_m2": -12.0, "asymmetry": 0.77, "isotope": "17O", "quadrupole_coupling_size_MHz": 7.45, "highest_NQR_line_MHz": 2.05}, "O4": {"Vzz_1e21_V_per_m2": -12.8, "asymmetry": 0.35, "isotope": "17O", "quadrupole_coupling_size_MHz": 7.95, "highest_NQR_line_MHz": 2.33}, "O5": {"Vzz_1e21_V_per_m2": 11.7, "asymmetry": 0.27, "isotope": "17O", "quadrupole_coupling_size_MHz": 7.26, "highest_NQR_line_MHz": 2.15}, "O6": {"Vzz_1e21_V_per_m2": 11.8, "asymmetry": 0.29, "isotope": "17O", "quadrupole_coupling_size_MHz": 7.32, "highest_NQR_line_MHz": 2.16}, "N1": {"Vzz_1e21_V_per_m2": -4.48, "asymmetry": 0.63, "isotope": "14N", "quadrupole_coupling_size_MHz": 2.22, "highest_NQR_line_MHz": 2.01}, "N2": {"Vzz_1e21_V_per_m2": -4.43, "asymmetry": 0.65, "isotope": "14N", "quadrupole_coupling_size_MHz": 2.19, "highest_NQR_line_MHz": 2.0}, "N3": {"Vzz_1e21_V_per_m2": -4.11, "asymmetry": 0.49, "isotope": "14N", "quadrupole_coupling_size_MHz": 2.03, "highest_NQR_line_MHz": 1.77}, "N4": {"Vzz_1e21_V_per_m2": -4.09, "asymmetry": 0.76, "isotope": "14N", "quadrupole_coupling_size_MHz": 2.02, "highest_NQR_line_MHz": 1.9}, "N5": {"Vzz_1e21_V_per_m2": 3.58, "asymmetry": 0.43, "isotope": "14N", "quadrupole_coupling_size_MHz": 1.77, "highest_NQR_line_MHz": 1.52}, "H1": {"Vzz_1e21_V_per_m2": 2.71, "asymmetry": 0.06, "isotope": "2H", "quadrupole_coupling_size_MHz": 0.187, "highest_NQR_line_MHz": 0.143}, "H2": {"Vzz_1e21_V_per_m2": 2.72, "asymmetry": 0.09, "isotope": "2H", "quadrupole_coupling_size_MHz": 0.188, "highest_NQR_line_MHz": 0.145}, "H3": {"Vzz_1e21_V_per_m2": 2.7, "asymmetry": 0.05, "isotope": "2H", "quadrupole_coupling_size_MHz": 0.187, "highest_NQR_line_MHz": 0.143}, "H4": {"Vzz_1e21_V_per_m2": 2.71, "asymmetry": 0.06, "isotope": "2H", "quadrupole_coupling_size_MHz": 0.187, "highest_NQR_line_MHz": 0.143}, "H5": {"Vzz_1e21_V_per_m2": 2.74, "asymmetry": 0.05, "isotope": "2H", "quadrupole_coupling_size_MHz": 0.19, "highest_NQR_line_MHz": 0.145}, "H6": {"Vzz_1e21_V_per_m2": 2.67, "asymmetry": 0.05, "isotope": "2H", "quadrupole_coupling_size_MHz": 0.184, "highest_NQR_line_MHz": 0.14}, "H7": {"Vzz_1e21_V_per_m2": 3.31, "asymmetry": 0.03, "isotope": "2H", "quadrupole_coupling_size_MHz": 0.229, "highest_NQR_line_MHz": 0.173}, "H8": {"Vzz_1e21_V_per_m2": 2.76, "asymmetry": 0.06, "isotope": "2H", "quadrupole_coupling_size_MHz": 0.191, "highest_NQR_line_MHz": 0.146}, "H9": {"Vzz_1e21_V_per_m2": 3.51, "asymmetry": 0.08, "isotope": "2H", "quadrupole_coupling_size_MHz": 0.242, "highest_NQR_line_MHz": 0.187}, "H10": {"Vzz_1e21_V_per_m2": 2.9, "asymmetry": 0.09, "isotope": "2H", "quadrupole_coupling_size_MHz": 0.2, "highest_NQR_line_MHz": 0.154}, "H11": {"Vzz_1e21_V_per_m2": 3.27, "asymmetry": 0.08, "isotope": "2H", "quadrupole_coupling_size_MHz": 0.226, "highest_NQR_line_MHz": 0.174}, "H12": {"Vzz_1e21_V_per_m2": 2.71, "asymmetry": 0.06, "isotope": "2H", "quadrupole_coupling_size_MHz": 0.188, "highest_NQR_line_MHz": 0.143}, "H13": {"Vzz_1e21_V_per_m2": 2.67, "asymmetry": 0.06, "isotope": "2H", "quadrupole_coupling_size_MHz": 0.184, "highest_NQR_line_MHz": 0.141}, "H14": {"Vzz_1e21_V_per_m2": 3.27, "asymmetry": 0.06, "isotope": "2H", "quadrupole_coupling_size_MHz": 0.226, "highest_NQR_line_MHz": 0.173}, "H15": {"Vzz_1e21_V_per_m2": 3.17, "asymmetry": 0.07, "isotope": "2H", "quadrupole_coupling_size_MHz": 0.219, "highest_NQR_line_MHz": 0.168}, "H16": {"Vzz_1e21_V_per_m2": 2.97, "asymmetry": 0.07, "isotope": "2H", "quadrupole_coupling_size_MHz": 0.205, "highest_NQR_line_MHz": 0.157}, "H17": {"Vzz_1e21_V_per_m2": 3.49, "asymmetry": 0.1, "isotope": "2H", "quadrupole_coupling_size_MHz": 0.241, "highest_NQR_line_MHz": 0.187}, "S": {"Vzz_1e21_V_per_m2": 2.73, "asymmetry": 0.4, "isotope": "33S", "quadrupole_coupling_size_MHz": 4.58, "highest_NQR_line_MHz": 2.35}, "F1": {"Vzz_1e21_V_per_m2": 27.2, "asymmetry": 0.01}, "F2": {"Vzz_1e21_V_per_m2": 27.1, "asymmetry": 0.04}, "F3": {"Vzz_1e21_V_per_m2": 27.2, "asymmetry": 0.02}}}, "structure": {"cell": {"a": 6.544, "b": 11.623, "c": 9.093, "beta": 96.69}, "sites": [["Co", "2a", 0.1751, 0.0003, 0.036], ["C", "2a", 0.0332, 0.1583, 0.23], ["C", "2a", 0.0884, 0.5157, 0.2312], ["C", "2a", 0.0844, 0.0534, 0.3246], ["C", "2a", 0.0891, 0.0947, 0.7495], ["C", "2a", 0.3564, 0.7927, 0.0235], ["C", "2a", 0.4516, 0.3152, 0.531], ["C", "2a", 0.4737, 0.3732, 0.9087], ["O", "2a", 0.1825, 0.8411, 0.983], ["O", "2a", 0.2139, 0.8467, 0.5864], ["O", "2a", 0.2924, 0.3373, 0.8807], ["O", "2a", 0.3888, 0.6883, 0.0143], ["O", "2a", 0.4173, 0.6721, 0.656], ["O", "2a", 0.4621, 0.3599, 0.25], ["N", "2a", 0.0773, 0.9535, 0.2228], ["N", "2a", 0.1036, 0.5084, 0.0698], ["N", "2a", 0.1677, 0.1562, 0.1097], ["N", "2a", 0.2665, 0.0536, 0.8515], ["N", "2a", 0.4521, 0.9755, 0.1149], ["H", "2a", 0.0245, 0.5427, 0.5941], ["H", "2a", 0.0696, 0.4208, 0.7995], ["H", "2a", 0.0566, 0.1831, 0.7801], ["H", "2a", 0.0564, 0.4299, 0.2709], ["H", "2a", 0.052, 0.2376, 0.2936], ["H", "2a", 0.1258, 0.6552, 0.8207], ["H", "2a", 0.1198, 0.2168, 0.0319], ["H", "2a", 0.1249, 0.095, 0.6354], ["H", "2a", 0.1658, 0.8889, 0.2712], ["H", "2a", 0.1895, 0.5765, 0.0391], ["H", "2a", 0.1821, 0.4359, 0.0468], ["H", "2a", 0.2326, 0.5458, 0.2915], ["H", "2a", 0.24, 0.0594, 0.382], ["H", "2a", 0.3135, 0.1804, 0.1503], ["H", "2a", 0.3381, 0.9866, 0.8056], ["H", "2a", 0.3739, 0.1172, 0.8757], ["H", "2a", 0.4495, 0.5352, 0.835], ["S", "2a", 0.413, 0.7959, 0.6341], ["F", "2a", 0.2615, 0.2716, 0.5138], ["F", "2a", 0.4416, 0.761, 0.3532], ["F", "2a", 0.438, 0.4266, 0.5645]], "relaxed_in": "r²SCAN+rVV10", "starting_structure": "a measured one from the Crystallography Open Database"}, "ground_state": {"method": "r²SCAN+rVV10", "program": "dft", "energy_above_hull_meV_per_atom": 179, "magnetic_order": "none"}, "notes_on_the_results": {"notes": ["By Löwdin's projections, Co's d orbitals hold 7.44 electrons, and dxy + dx²−y² − (dxz + dyz)/2 − dz² is +0.05, with z along the axis of Vzz. These counts move charge from anions to cations, so they compare only between sites with like neighbours, and to about 0.03 electron. A positive imbalance makes Vzz more positive, but uneven p orbitals, which aren't counted, often outweigh it."]}, "run_times": {"this_property": ["r²SCAN+rVV10 single point with electric field gradients (80 atoms, 60 k-points): 46 s on 16 vCPUs (AMD EPYC).", "r²SCAN+rVV10 single point (80 atoms, 60 k-points): 2.8 min on 16 vCPUs (Intel Xeon).", "Together these used 58 vCPU-minutes."]}}